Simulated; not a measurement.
{"formula": "Rb3Tb2HoTe6", "space_group": "C2/m", "property": "refractive index and optical absorption", "method": {"name": "r²SCAN+rVV10 by independent particles, moved to HSE06's gap, without excitons, local fields, phonons or spin–orbit coupling", "program": "our DFT code", "known_error": "We have no test with 4f electrons held in the core, and in our tests on 54 other crystals with direct gaps over 1.2 eV, it missed the refractive index measured below the gap by 3% on average."}, "notes": ["If p, d or f levels of Te form a band edge, spin–orbit coupling mixes them, which can brighten a weak or forbidden transition, though not one that parity forbids. The 4f electrons of Tb and Ho are held in the core, so every transition from or to them is missing, and the real crystal can absorb light below these onsets.", "Spin–orbit coupling, which is left out, may lower the onsets.", "The onsets share the error of HSE06's gap. In our tests on six semiconductors with 4f electrons in the core, HSE06's gap was narrower than the measured one, mostly an edge of absorption, by 0.35 eV on average and by up to 0.6.", "Coordinates of k are in the reciprocal axes of the conventional cell.", "The remaining notes are on the crystal's structure and ground state.", "Tb and Ho are calculated as trivalent, with their 4f electrons held in the core, so those moments and levels are left out. Their PAW files are pslibrary's, regenerated with an added f projector that was set by agreement with VASP.", "The ground state leaves out spin–orbit coupling, which may narrow its gap.", "The gap in r²SCAN+rVV10 is typically 20 to 30% too narrow, by our tests."], "structure": {"cell": {"a": 7.762, "b": 13.445, "c": 8.822, "beta": 107.05}, "sites": [["Rb", "2a", 0, 0, 0], ["Rb", "4g", 0, 0.3326, 0], ["Tb", "4h", 0, 0.1666, 0.5], ["Ho", "2d", 0, 0.5, 0.5], ["Te", "4i", 0.2362, 0, 0.7021], ["Te", "8j", 0.2329, 0.3344, 0.7018]], "relaxed_in": "r²SCAN+rVV10", "starting_structure": "a calculated one from the Alexandria database"}, "values": {"refractive_index_at_long_wavelengths": 2.47, "electronic_permittivity": 6.11, "refractive_index_at_589_nm": 2.76, "refractive_index_at_589_nm_by_polarisation": {"perpendicular to the ab plane": 2.57, "along b": 2.84, "along a": 2.84}, "birefringence_at_long_wavelengths": 0.153, "birefringence_at_589_nm": 0.274, "abbe_number": null, "onset_of_direct_absorption_at_1_per_μm_eV": 2.89, "onset_above_band_gap_eV": 0.95, "onset_of_direct_absorption_at_10_per_μm_eV": 2.95, "direct_absorption_at_589_nm_per_μm": 0, "efficiency_of_an_ideal_solar_cell_0.5_μm_thick_by_direct_absorption_percent": 3.7}, "ground_state": {"method": "r²SCAN+rVV10", "program": "our DFT code", "energy_above_hull_meV_per_atom": 0, "magnetic_order_without_4f_moments": "none"}, "notes_on_the_results": {"notes": ["Every transition is moved up by 0.41 eV, which makes the least direct gap 2.60 eV, as in HSE06. The band gap in HSE06 is 1.94 eV, and without phonons nothing is absorbed between the two.", "The transition across r²SCAN+rVV10's least direct gap, at a point near k = (0, 0.88, 0), is forbidden or nearly so: its Kane energy 2|p|²/m is under 0.01 eV. The first transition at that point whose mean Kane energy is 1 eV or more lies 0.41 eV higher.", "The polarisations' onsets lie close together: their spread, from where one reaches 1 per μm to where all do, is 0.04 eV.", "Up to 10 eV, the mean ε₂, smoothed by 0.1 eV, has peaks of 11 at 3.2 eV, 8.9 at 5.4 eV, 8.7 at 6.5 eV and 4.2 at 8.1 eV.", "The mean index rises by 0.3410 from 656 to 486 nm, for an Abbe number of 5.2, which doesn't count, since the crystal absorbs at or near those wavelengths.", "Sunlight (AM1.5G) offers 16.1 mA/cm² above the band gap of 1.94 eV, of which a film 500 nm thick on a mirror, with no reflection at its front, absorbs 2.6 by direct transitions. With only the radiative loss of a perfect absorber with that gap, a film's efficiency would be 3.7%. With so indirect a gap a real film also absorbs with a phonon's help, as silicon does, and could be far more efficient."]}, "run_times": {"this_property": ["Our DFT code, HSE06 single point with band energies (12 atoms, 3×3×3 k-mesh, bands at 9 k-points): 7.1 min on 16 vCPUs (Intel Xeon).", "Our DFT code, r²SCAN+rVV10 single point with independent-particle optics (12 atoms, 45 k-points, 168 bands, k·p interpolation between the k-points): 3.9 min on 4 vCPUs (Intel Xeon).", "Our DFT code, r²SCAN+rVV10 single point with independent-particle optics (12 atoms, 45 k-points, 1 k-point for the optics, 41 empty bands): 83 s on 4 vCPUs (Intel Xeon).", "Together these used 2.2 vCPU-hours."]}}